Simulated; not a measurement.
{"material": "amorphous SiO₂/largely crystalline HfO₂ with an oxide layer of 50% Mg and 50% Sm", "family": "dipole layers between amorphous silica and largely crystalline hafnia", "design": {"dopant": "Mg", "codopant": "Sm", "share": 50}, "added_cations_1e14_per_cm2": {"Mg": 3.63, "Sm": 3.63}, "method": "Learned potentials made this structure. NEP89 quenched the two films, and PET-MAD relaxed them, and then, with every mass set to 25 u, melted the middle of the stack at 5000 K, held it at 3200 K for 4.5 ps, cooled it to 1400 K in 9 ps and then to 100 K, and relaxed it. r²SCAN in our DFT code at 500 eV (PAW, Γ point, dipole correction) then relaxed it for up to 12 steps, towards 0.12 eV/Å. Atoms tagged 0 stayed where the potentials put them, and those tagged 2 moved as one body. The undoped stacks' and crystalline oxides' values were calculated beforehand in our DFT code, with the same PAW files. A threshold shift is the vacuum step of a blank, which is the same stack with a layer of HfO₂, less this stack's. The learned potential is poor for open 4f shells, so it melted Y in place of Sm, and only the DFT relaxation tells the two apart. There Sm is trivalent, with its 4f electrons held in the core, so their levels are left out of the gap.", "check_against_measurements": "This method missed its check: for six elements, differences between mean shifts were 0.32 V off, where 0.25 was allowed and predicting no change gives 0.44. That supports a large change's direction, and not its size. The other quantities are unchecked. No measured shift was compared for Sm.", "limits": "There is no silicon channel, gate metal or fixed charge, and the layer was put at the interface by hand. The potentials have no explicit long-range electrostatics. PET-MAD's energies favour large dipoles more than r²SCAN's do, so it probably exaggerates differences between layers. The slab's free faces can set its gap. The melt's height is fixed by an assumed volume for each oxide, which the added thickness mostly repeats.", "note": "This is one small glass. Its step scatters from glass to glass by 0.6 to 1.2 V, depending on the layer, so only the mean of many is a prediction. A state's shares are as our DFT code divides it among the atoms, and another division would give other shares.", "caution": "Some of these results are doubtful; see the notes after them.", "zero_of_the_shifts": "The blank only adds HfO₂ to HfO₂, which should shift nothing, yet its vacuum step lies 0.26 ± 0.05 V from that of the stack with no layer, for an unknown cause. So the zero of these shifts is unsure by about that much, and those from the blank were mostly more negative than the measured ones.", "threshold_shift_of_all_cells_V": {"mean": -0.436, "standard_error": 0.072, "cells": 128, "mean_from_the_stack_with_no_layer": -0.172}, "r2SCAN": {"vacuum_step_hafnia_less_silica_eV": -0.904, "slab_gap_eV": 4.141, "highest_filled_state_shares": {"Si": 0.0, "O": 0.94, "Hf": 0.03, "Sm": 0.01, "Mg": 0.01}, "lowest_empty_state_shares": {"Si": 0.04, "O": 0.57, "Hf": 0.19, "Sm": 0.06, "Mg": 0.14}, "threshold_shift_V": -0.712, "largest_force_left_eV_per_angstrom": 0.145, "dopants": {"Mg": {"effective_coordination_number": 4.23, "oxygen_bond_angstrom": 2.041, "share_of_its_oxygens_on_Si": 0.5, "share_of_its_oxygens_on_Hf": 0.57}, "Sm": {"effective_coordination_number": 5.35, "oxygen_bond_angstrom": 2.319, "share_of_its_oxygens_on_Si": 0.33, "share_of_its_oxygens_on_Hf": 0.71}}, "Si_O_Si_bridges": 43, "oxygens_on_one_Si": 10, "O_O_bonds": 0}, "structure_from_the_learned_potentials": {"cell_angstrom": [10.5, 10.5, 28.0], "elements": "Si O Si O O O O O O Si O O O O Si Si O Si O Si O O O O Si O Si Si O O Si O O Si Si Si O O O Si O Si O O O Si Si Si Si O O O O O O O O O O O Si Si O O Si O O Si O O O O Hf O O O O O O O O O O O Hf Hf Hf O Hf O O O O O Hf Hf O O Hf O Hf O O O Hf O O O O Hf Hf O O Hf O O O O Hf Hf O O Hf Hf O O Hf O O Hf O O O Hf Hf O O O Hf O Hf O Hf O O Sm Mg O O Mg O O Sm Sm Sm Mg O O O O Mg O", "tags": "111010101100101011100001100001100000100110101101111001101110001000011100111121222112111212221112212122221211222122212111211211122111122112212222111111111111111111", "positions_angstrom": [[3.08, 9.645, 13.76], [10.408, 0.718, 10.03], [1.369, 5.972, 12.811], [9.895, 1.526, 5.963], [5.86, 2.719, 12.525], [2.95, 8.216, 5.241], [3.486, 9.389, 12.151], [3.954, 6.67, 8.665], [8.618, 1.064, 11.937], [9.273, 10.397, 10.891], [7.539, 0.433, 5.194], [5.524, 9.154, 5.166], [2.728, 6.024, 13.599], [8.316, 4.594, 7.606], [4.86, 9.621, 11.336], [4.426, 3.384, 8.488], [3.452, 0.615, 14.312], [6.995, 5.241, 8.483], [1.75, 2.526, 10.201], [0.412, 2.685, 6.506], [1.203, 8.597, 7.152], [1.874, 0.763, 8.13], [1.94, 2.366, 6.089], [6.411, 6.845, 8.312], [8.528, 4.947, 11.194], [10.326, 4.081, 5.941], [7.068, 9.426, 5.636], [8.041, 10.284, 8.235], [0.317, 2.795, 8.134], [5.09, 8.739, 9.966], [1.717, 2.97, 11.743], [9.375, 7.399, 7.186], [2.1, 6.208, 6.735], [9.219, 7.242, 5.569], [4.06, 9.236, 5.895], [2.875, 1.327, 6.94], [0.606, 2.051, 12.521], [3.12, 4.274, 8.16], [8.546, 5.795, 5.244], [9.495, 2.381, 12.461], [5.006, 0.771, 11.112], [1.636, 7.568, 5.962], [6.084, 9.466, 12.445], [5.764, 4.244, 8.135], [9.219, 3.451, 11.274], [4.639, 2.366, 11.52], [8.265, 1.59, 6.071], [5.041, 7.84, 8.554], [0.488, 6.764, 10.255], [4.56, 3.091, 10.082], [7.97, 10.158, 9.856], [0.289, 7.352, 5.036], [3.415, 0.221, 5.896], [9.663, 5.959, 10.646], [4.151, 8.695, 14.645], [9.588, 9.929, 7.9], [9.011, 2.74, 13.935], [3.214, 2.632, 12.298], [9.643, 9.241, 11.891], [7.849, 1.303, 7.65], [10.303, 8.498, 7.949], [2.657, 5.803, 8.21], [1.434, 5.933, 9.245], [7.112, 9.356, 7.268], [8.732, 4.411, 6.062], [4.313, 8.902, 7.446], [8.168, 8.371, 5.034], [0.907, 1.649, 9.132], [1.318, 7.074, 11.601], [0.039, 8.121, 9.489], [4.19, 2.051, 7.586], [7.878, 3.098, 5.57], [2.432, 7.337, 18.688], [7.766, 5.82, 19.274], [0.803, 5.871, 19.275], [2.544, 5.889, 17.257], [0.776, 4.163, 22.965], [4.336, 4.247, 15.65], [4.277, 4.164, 22.965], [0.777, 9.413, 22.965], [9.529, 1.754, 20.956], [6.319, 3.359, 17.789], [4.327, 5.785, 19.31], [7.777, 9.412, 22.964], [7.898, 9.55, 16.725], [4.416, 4.394, 17.697], [6.007, 7.144, 18.818], [4.278, 9.412, 22.965], [0.8, 4.519, 17.526], [6.028, 9.73, 21.145], [6.026, 1.756, 20.956], [9.528, 9.729, 21.144], [9.859, 8.754, 16.291], [7.781, 0.96, 19.414], [6.144, 8.349, 14.267], [2.526, 8.262, 22.536], [4.274, 6.972, 22.903], [7.925, 9.3, 14.629], [9.528, 3.012, 22.538], [9.133, 3.221, 17.527], [4.278, 5.597, 21.435], [7.779, 4.163, 22.966], [7.78, 6.971, 22.906], [4.279, 1.722, 22.912], [9.563, 7.149, 18.815], [2.527, 4.481, 21.147], [4.28, 0.472, 19.268], [9.235, 0.566, 17.244], [9.528, 4.476, 21.143], [6.028, 3.012, 22.538], [9.528, 8.261, 22.536], [5.768, 6.479, 14.08], [0.777, 6.97, 22.909], [4.279, 0.35, 21.44], [2.522, 7.008, 20.951], [5.911, 5.895, 17.278], [0.778, 1.722, 22.911], [0.612, 8.394, 18.777], [7.747, 4.739, 17.297], [0.804, 9.971, 17.101], [2.529, 1.76, 20.957], [9.604, 5.85, 17.288], [9.594, 1.758, 18.853], [2.527, 3.014, 22.54], [0.678, 0.919, 15.641], [6.288, 0.413, 17.223], [2.547, 1.915, 18.833], [6.029, 4.48, 21.147], [6.028, 7.005, 20.953], [5.944, 1.635, 18.82], [7.837, 8.296, 18.383], [2.714, 0.8, 17.149], [0.78, 0.532, 19.088], [7.779, 0.347, 21.438], [0.777, 5.599, 21.435], [4.354, 8.251, 18.662], [2.374, 8.635, 17.03], [7.778, 1.721, 22.907], [0.779, 0.349, 21.438], [0.746, 3.072, 18.973], [7.78, 5.596, 21.436], [9.531, 7.005, 20.953], [6.027, 8.262, 22.535], [2.529, 9.733, 21.148], [0.059, 6.285, 13.744], [3.821, 6.329, 15.273], [6.717, 0.908, 12.418], [1.298, 4.485, 12.086], [2.57, 3.358, 17.342], [9.71, 2.204, 15.751], [1.597, 9.132, 14.027], [4.279, 2.954, 19.112], [2.397, 2.237, 15.354], [10.095, 8.532, 13.941], [4.319, 9.757, 17.04], [9.414, 4.768, 14.338], [7.756, 4.695, 15.378], [8.024, 5.233, 12.682], [0.512, 3.812, 15.632], [6.116, 8.47, 16.301], [6.503, 4.648, 13.841], [7.37, 5.031, 10.047]]}, "structure_after_r2SCAN": {"cell_angstrom": [10.5, 10.5, 28.0], "elements": "Si O Si O O O O O O Si O O O O Si Si O Si O Si O O O O Si O Si Si O O Si O O Si Si Si O O O Si O Si O O O Si Si Si Si O O O O O O O O O O O Si Si O O Si O O Si O O O O Hf O O O O O O O O O O O Hf Hf Hf O Hf O O O O O Hf Hf O O Hf O Hf O O O Hf O O O O Hf Hf O O Hf O O O O Hf Hf O O Hf Hf O O Hf O O Hf O O O Hf Hf O O O Hf O Hf O Hf O O Sm Mg O O Mg O O Sm Sm Sm Mg O O O O Mg O", "tags": "111010101100101011100001100001100000100110101101111001101110001000011100111121222112111212221112212122221211222122212111211211122111122112212222111111111111111111", "positions_angstrom": [[3.437, 9.471, 13.5], [10.407, 0.723, 9.993], [1.48, 5.887, 12.672], [9.895, 1.526, 5.963], [5.868, 2.694, 12.49], [2.95, 8.216, 5.241], [3.76, 9.115, 11.924], [3.954, 6.67, 8.665], [8.642, 1.014, 11.878], [9.293, 10.37, 10.84], [7.539, 0.433, 5.194], [5.524, 9.154, 5.166], [2.969, 5.77, 13.161], [8.316, 4.594, 7.606], [5.112, 9.582, 11.193], [4.426, 3.384, 8.488], [3.726, 0.496, 13.855], [6.996, 5.228, 8.458], [1.821, 2.481, 10.13], [0.412, 2.685, 6.506], [1.203, 8.597, 7.152], [1.874, 0.763, 8.13], [1.94, 2.366, 6.089], [6.422, 6.804, 8.2], [8.55, 4.889, 11.104], [10.326, 4.081, 5.941], [7.068, 9.426, 5.636], [8.041, 10.284, 8.235], [0.317, 2.795, 8.134], [5.339, 8.733, 9.825], [1.731, 2.952, 11.647], [9.375, 7.399, 7.186], [2.1, 6.208, 6.735], [9.219, 7.242, 5.569], [4.06, 9.236, 5.895], [2.875, 1.327, 6.94], [0.637, 2.008, 12.421], [3.12, 4.274, 8.16], [8.546, 5.795, 5.244], [9.517, 2.341, 12.328], [5.054, 0.744, 11.05], [1.636, 7.568, 5.962], [6.331, 9.487, 12.314], [5.764, 4.244, 8.135], [9.229, 3.375, 11.116], [4.658, 2.328, 11.493], [8.265, 1.59, 6.071], [5.084, 7.803, 8.484], [0.465, 6.744, 10.205], [4.566, 3.079, 10.074], [7.975, 10.125, 9.843], [0.289, 7.352, 5.036], [3.415, 0.221, 5.896], [9.647, 5.916, 10.515], [4.6, 8.748, 14.463], [9.588, 9.929, 7.9], [9.035, 2.672, 13.804], [3.212, 2.638, 12.264], [9.754, 9.218, 11.798], [7.849, 1.303, 7.65], [10.303, 8.498, 7.949], [2.657, 5.803, 8.21], [1.434, 5.916, 9.228], [7.112, 9.356, 7.268], [8.732, 4.411, 6.062], [4.313, 8.902, 7.446], [8.168, 8.371, 5.034], [0.907, 1.639, 9.105], [1.274, 7.067, 11.556], [0.044, 8.12, 9.475], [4.19, 2.051, 7.586], [7.878, 3.098, 5.57], [2.812, 7.189, 18.377], [8.124, 5.828, 18.886], [1.131, 5.811, 18.866], [2.838, 5.757, 16.873], [1.096, 4.13, 22.562], [4.831, 4.406, 15.225], [4.598, 4.13, 22.562], [1.097, 9.379, 22.563], [9.849, 1.72, 20.553], [6.615, 3.315, 17.408], [4.549, 5.751, 18.907], [8.098, 9.378, 22.562], [8.184, 9.548, 16.604], [4.737, 4.385, 17.264], [6.369, 7.173, 18.434], [4.599, 9.378, 22.562], [1.135, 4.449, 17.125], [6.348, 9.696, 20.743], [6.346, 1.723, 20.553], [9.849, 9.695, 20.742], [10.082, 8.49, 16.427], [8.095, 0.886, 18.998], [6.534, 8.315, 14.109], [2.847, 8.228, 22.133], [4.594, 6.938, 22.5], [8.288, 9.306, 14.542], [9.849, 2.979, 22.135], [9.378, 3.128, 17.212], [4.598, 5.563, 21.032], [8.1, 4.129, 22.563], [8.1, 6.937, 22.503], [4.599, 1.689, 22.509], [9.94, 7.186, 18.333], [2.848, 4.448, 20.744], [4.588, 0.47, 18.83], [9.643, 0.503, 16.925], [9.849, 4.443, 20.74], [6.348, 2.978, 22.136], [9.849, 8.228, 22.134], [5.992, 6.543, 13.797], [1.098, 6.937, 22.506], [4.6, 0.316, 21.037], [2.842, 6.974, 20.549], [6.25, 5.85, 17.007], [1.099, 1.688, 22.508], [1.061, 8.357, 18.575], [8.068, 4.7, 17.055], [1.144, 9.821, 16.937], [2.85, 1.726, 20.554], [9.965, 5.743, 16.919], [9.916, 1.726, 18.506], [2.848, 2.98, 22.137], [0.827, 0.48, 15.1], [6.624, 0.442, 16.831], [2.876, 1.893, 18.426], [6.349, 4.446, 20.744], [6.349, 6.971, 20.551], [6.264, 1.646, 18.444], [8.136, 8.341, 18.263], [2.82, 0.673, 16.782], [1.101, 0.486, 18.772], [8.099, 0.313, 21.035], [1.098, 5.565, 21.033], [4.66, 8.218, 18.392], [2.677, 8.451, 16.678], [8.098, 1.687, 22.505], [1.1, 0.316, 21.036], [1.098, 3.021, 18.558], [8.1, 5.562, 21.033], [9.851, 6.971, 20.551], [6.348, 8.228, 22.132], [2.849, 9.7, 20.745], [0.311, 6.207, 13.759], [3.896, 6.485, 14.903], [6.764, 0.954, 12.44], [1.199, 4.439, 11.926], [2.927, 3.247, 16.841], [9.923, 1.966, 15.448], [2.114, 8.695, 13.901], [4.574, 2.943, 18.708], [2.469, 2.041, 14.866], [10.431, 8.561, 13.837], [4.618, 9.725, 16.754], [9.555, 4.703, 14.141], [7.96, 4.791, 15.174], [8.142, 5.152, 12.61], [0.7, 3.589, 15.302], [6.496, 8.353, 16.18], [6.488, 4.627, 13.887], [7.342, 5.017, 10.02]]}, "notes_on_the_results": {"known_limit": "Where our DFT code holds a lanthanide's 4f shell in the core, it uses pslibrary's PAW files with an added f projector. That projector was set by agreement with VASP, so a repeat in VASP isn't wholly independent. "}, "run_times": ["melt and quench of 2 cells with the learned potential PET-MAD, 64 runs (162 atoms): 2,073 to 5,385 s each on 4 vCPUs (AMD EPYC, Intel Xeon).", "r²SCAN relaxation in our DFT code, 128 runs (162 atoms): 126 to 837 s each on 16 vCPUs (AMD EPYC, Intel Xeon).", "HSE06 single point in our DFT code, 4 runs (162 atoms): 454 to 574 s each on 16 vCPUs (AMD EPYC)."]}